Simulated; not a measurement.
{"formula": "Sn6Br5Cl7", "space_group": "Amm2", "property": "electric field gradients and quadrupole couplings", "method": {"name": "r²SCAN+rVV10", "program": "dft", "known_error": "In our tests on 74 crystals, 83 quadrupole couplings of various elements lay typically 10% from the measured ones, and within 25% four times in five, though small ones can be far off."}, "notes": ["The gradients are for atoms at rest. Vzz is the tensor's principal value of largest size. A coupling is the size of eQVzz/h, for the isotope's tabulated quadrupole moment Q (Stone, IAEA, INDC(NDS)-0833, 2021). A site's number counts its element's sites in the structure's order.", "Spin–orbit coupling is left out, which can move the gradients at and beside Sn. In our tests it moved some heavy elements' by next to nothing, and Bi's in Bi₂Se₃ by over half.", "The remaining notes are on the crystal's structure and ground state.", "The gap of a halide in r²SCAN+rVV10 is typically 25 to 35% too narrow, by our tests."], "caution": "Some of these results are doubtful; see the notes after them.", "structure": {"cell": {"a": 13.186, "b": 9.206, "c": 9.817}, "sites": [["Sn", "2a", 0, 0, 0], ["Sn", "2b", 0.5, 0, 0.4929], ["Sn", "4c", 0.1635, 0, 0.4782], ["Sn", "4c", 0.3327, 0, 0.986], ["Br", "2a", 0, 0, 0.6694], ["Br", "4c", 0.3087, 0, 0.6905], ["Br", "4c", 0.3515, 0, 0.2872], ["Cl", "2a", 0, 0, 0.2641], ["Cl", "4e", 0.5, 0.196, 0.9637], ["Cl", "8f", 0.1673, 0.1964, 1.0092]], "relaxed_in": "r²SCAN+rVV10", "starting_structure": "a calculated one from the Alexandria database"}, "values": {"sites": {"Sn1": {"Vzz_1e21_V_per_m2": -8.1, "asymmetry": 0.76}, "Sn2": {"Vzz_1e21_V_per_m2": 4.36, "asymmetry": 0.56}, "Sn3": {"Vzz_1e21_V_per_m2": 3.33, "asymmetry": 0.4}, "Sn4": {"Vzz_1e21_V_per_m2": 4.75, "asymmetry": 0.44}, "Br1": {"Vzz_1e21_V_per_m2": -21.5, "asymmetry": 0.04, "isotope": "79Br", "quadrupole_coupling_size_MHz": 160, "highest_NQR_line_MHz": 80.1}, "Br2": {"Vzz_1e21_V_per_m2": 23.3, "asymmetry": 0.77, "isotope": "79Br", "quadrupole_coupling_size_MHz": 174, "highest_NQR_line_MHz": 95.4}, "Br3": {"Vzz_1e21_V_per_m2": 21.8, "asymmetry": 0.89, "isotope": "79Br", "quadrupole_coupling_size_MHz": 163, "highest_NQR_line_MHz": 91.4}, "Cl1": {"Vzz_1e21_V_per_m2": 11.3, "asymmetry": 0.46, "Vzz_axis": "along c (towards a neighbouring Sn)", "isotope": "35Cl", "quadrupole_coupling_size_MHz": 22.3, "highest_NQR_line_MHz": 11.5}, "Cl2": {"Vzz_1e21_V_per_m2": -8.73, "asymmetry": 0.39, "Vzz_axis": "along c", "isotope": "35Cl", "quadrupole_coupling_size_MHz": 17.2, "highest_NQR_line_MHz": 8.83}, "Cl3": {"Vzz_1e21_V_per_m2": -9.02, "asymmetry": 0.39, "Vzz_axis": "along c", "isotope": "35Cl", "quadrupole_coupling_size_MHz": 17.8, "highest_NQR_line_MHz": 9.14}}}, "ground_state": {"method": "r²SCAN+rVV10", "program": "dft", "energy_above_hull_meV_per_atom": 84, "magnetic_order": "none"}, "notes_on_the_results": {"notes": ["By Löwdin's projections, Cl1's p orbital along the axis of Vzz holds 1.66 electrons, and the two across it 1.89 each on average; Cl2's p orbital along the axis of Vzz holds 1.94 electrons, and the two across it 1.75 each on average; Cl3's p orbital along the axis of Vzz holds 1.94 electrons, and the two across it 1.75 each on average. These counts move charge from anions to cations, so they compare only between sites with like neighbours, and to about 0.03 electron. In our tests such counts followed large changes of a gradient, but not always those of about 10%.", "Where the asymmetry is near 1, Vzz's sign and axis say little."]}, "run_times": {"this_property": ["r²SCAN+rVV10 single point with electric field gradients (18 atoms, 64 k-points): 21 s on 16 vCPUs (Intel Xeon).", "r²SCAN+rVV10 single point (18 atoms, 64 k-points): 15 s on 16 vCPUs (AMD EPYC).", "Together these used 9.6 vCPU-minutes."]}}